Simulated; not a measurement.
{"formula": "Al(SO4)F", "space_group": "C2/c", "property": "band gap under pressure", "method": {"name": "r²SCAN, from cells of slightly less and more volume with the shape and atoms relaxed, at 0 K", "program": "dft", "known_error": "In our tests of r²SCAN on nine mostly stiff crystals without moments, the gap's dE/d ln V was on average 1.0 eV from the measured one and its dE/dP 7 meV per GPa, though a soft crystal's error per GPa can be many times that."}, "notes": ["The remaining notes are on the crystal's structure and ground state.", "The gap in r²SCAN is typically 20 to 30% too narrow, by our tests."], "values": {"gap_slope_with_pressure_meV_per_GPa": 90.1, "gap_slope_with_log_volume_eV": -8.27, "least_direct_gap_slope_with_log_volume_eV": -8.27, "hydrostatic_bulk_modulus_GPa": 91.7}, "structure": {"cell": {"a": 6.549, "b": 7.651, "c": 6.81, "beta": 116.28}, "sites": [["Al", "4a", 0, 0, 0], ["S", "4e", 0, 0.3356, 0.25], ["O", "8f", 0.0803, 0.2257, 0.1201], ["O", "8f", 0.187, 0.448, 0.3962], ["F", "4e", 0, 0.9234, 0.25]], "relaxed_in": "r²SCAN", "starting_structure": "a calculated one from the Open Quantum Materials Database"}, "ground_state": {"method": "r²SCAN", "program": "dft", "energy_above_hull_meV_per_atom": 0, "band_gap_eV": 7.18, "magnetic_order": "none"}, "notes_on_the_results": {"notes": ["With 2% less and more volume (steps of 0.02 in ln V), and the shape and atoms relaxed, the pressure changes by +1.88 and −1.79 GPa, which is a bulk modulus of 91.7 GPa. Each 1% of volume changes a by 0.50%, b by 0.23% and c by 0.37%, and the angles too.", "The r²SCAN gap changes by +161 meV when squeezed and by −170 meV when stretched, so dE/d ln V is −8.27 eV and dE/dP is 90.1 meV per GPa.", "The gap stays direct, so the least direct gap has nearly the same slope.", "The remaining notes are on the crystal's structure and ground state.", "The crystal's relaxation began in space group P-1 with 14 atoms in the primitive cell, and ended within 0.03 Å of the higher symmetry of space group C2/c."]}, "run_times": {"this_property": ["r²SCAN relaxation in a fixed cell, 9 runs (14 atoms, 280 k-points): from 11 s (1 step) to 36 s (7 steps) on 16 vCPUs (AMD EPYC), summing to 3.7 min.", "r²SCAN single point with band energies, 3 runs (14 atoms, 72 k-points, bands at 116 k-points): 8 to 10 s each on 16 vCPUs (AMD EPYC), summing to 27 s.", "Together these used 66 vCPU-minutes."]}}